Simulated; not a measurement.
{"formula": "Mg2InSbN4", "space_group": "Pmn2_1", "property": "Seebeck coefficient against doping and temperature", "of": {"carriers": "electrons"}, "method": {"name": "Boltzmann equation at a constant relaxation time, on HSE06's bands with spin–orbit coupling, as our own script fitted them to its levels and r²SCAN's", "program": "The DFT code and BoltzTraP2 26.3.1"}, "notes": ["BoltzTraP2 interpolated the bands from 139 k-points that symmetry leaves distinct, and misses further points near the edges by about 2 meV.", "Each mass is that of one parabolic band with as many electrons and the same conductivity or Seebeck coefficient.", "The values without an axis are for grains of all orientations side by side.", "While one sign of carrier conducts, the coefficient depends on how the relaxation time changes with energy, and not on its length. The second set of values has scattering in proportion to the density of states, which in doped crystals missed measurements by more, nearly always falling short, and sometimes had the wrong sign.", "The highest power factor is sought among the dopings of 10¹⁷ to 10²¹ per cm³ that give the coefficient the carriers' own sign, and leave the Fermi level within 0.5 eV of the gap.", "Doping only moves the Fermi level in the static crystal's bands, which is crude at 10²¹ per cm³. Phonon drag and polarons are left out, and whether the crystal can be so doped or so heated isn't calculated.", "The remaining notes are on the crystal's structure and ground state.", "The gap in r²SCAN is typically 20 to 30% too narrow, by our tests."], "caution": "Some of these results are doubtful; see the notes after them.", "structure": {"cell": {"a": 6.831, "b": 5.943, "c": 5.486}, "sites": [["Mg", "4b", 0.2492, 0.167, 0], ["In", "2a", 0, 0.3351, 0.4989], ["Sb", "2a", 0, 0.6701, 0.9952], ["N", "2a", 0, 0.349, 0.1022], ["N", "2a", 0, 0.6779, 0.632], ["N", "4b", 0.2355, 0.8337, 0.1177]], "relaxed_in": "r²SCAN", "starting_structure": "a calculated one from the Alexandria database"}, "values": {"net_doping_per_cm3": [1e+18, 1e+19, 1e+20, 1e+21], "seebeck_coefficient_microvolt_per_K": {"300 K": [-284, -113, -30, null], "600 K": [-373, -186, -59, null], "900 K": [-428, -236, -86, null]}, "seebeck_coefficient_with_scattering_by_density_of_states_microvolt_per_K": {"300 K": [-236, -78, -13, null], "600 K": [-322, -140, -28, null], "900 K": [-373, -184, -44, null]}, "seebeck_coefficient_by_axis_microvolt_per_K": {"a": {"300 K": [-285, -114, -30, null], "600 K": [-374, -187, -59, null], "900 K": [-428, -237, -86, null]}, "b": {"300 K": [-284, -113, -30, null], "600 K": [-373, -186, -59, null], "900 K": [-428, -236, -86, null]}, "c": {"300 K": [-284, -113, -30, null], "600 K": [-373, -186, -59, null], "900 K": [-428, -236, -86, null]}}, "conductivity_over_relaxation_time_1e18_per_ohm_m_s": {"300 K": [0.14, 1.4, 11, null], "600 K": [0.13, 1.3, 11, null], "900 K": [0.13, 1.3, 11, null]}, "conductivity_over_relaxation_time_by_axis_1e18_per_ohm_m_s": {"a": {"300 K": [0.15, 1.5, 12, null], "600 K": [0.15, 1.4, 12, null], "900 K": [0.14, 1.4, 12, null]}, "b": {"300 K": [0.13, 1.3, 10, null], "600 K": [0.12, 1.2, 10, null], "900 K": [0.12, 1.2, 10, null]}, "c": {"300 K": [0.14, 1.4, 11, null], "600 K": [0.13, 1.3, 11, null], "900 K": [0.13, 1.2, 11, null]}}, "fermi_level_above_the_conduction_band_bottom_eV": {"300 K": [-0.02, 0.08, 0.36, null], "600 K": [-0.09, 0.05, 0.35, null], "900 K": [-0.19, 0.01, 0.34, null]}, "conductivity_mass_in_electron_masses": {"300 K": [0.2, 0.21, 0.25, null], "600 K": [0.21, 0.21, 0.25, null], "900 K": [0.22, 0.22, 0.26, null]}, "seebeck_mass_in_electron_masses": {"300 K": [0.19, 0.19, 0.21, null], "600 K": [0.2, 0.2, 0.21, null], "900 K": [0.2, 0.2, 0.22, null]}, "highest_power_factor_over_relaxation_time_1e10_W_per_m_K2_s": {"300 K": 1.8, "600 K": 4.9, "900 K": 8.8}, "doping_at_that_power_factor_per_cm3": {"300 K": 7e+18, "600 K": 2e+19, "900 K": 4e+19}, "seebeck_coefficient_at_that_power_factor_microvolt_per_K": {"300 K": -135, "600 K": -133, "900 K": -134}, "gap_of_these_bands_eV": 2.25}, "ground_state": {"method": "r²SCAN", "program": "dft", "energy_above_hull_meV_per_atom": 7, "magnetic_order": "none"}, "notes_on_the_results": {"notes": ["The bands are r²SCAN's, corrected by a fit to HSE06's own levels at 38 k-points. Near the edges the fit misses a point that is left out of it by about 8 meV, on average.", "The bands have a gap of 2.25 eV, against a gap of 1.54 eV in r²SCAN with spin–orbit coupling.", "Within 0.3 eV of their bottom, the conduction bands have minima at Γ (one valley). Near the valence band's top the fit misses one of HSE06's own levels by 28 meV.", "A null Seebeck coefficient at one doping is where the Fermi level would lie over 0.5 eV beyond the gap, which wasn't calculated."], "on_the_method": {"known_error": "In our only tests with gaps over 1 eV in r²SCAN, on three oxides and TiCoSb, whose gaps reach 2.2 eV, it fell short of all 14 measured coefficients, typically by a third."}}, "run_times": {"this_property": ["r²SCAN+SOC single point with band energies, 6 runs (16 atoms, 48 k-points): from 18 s (bands at 4 k-points) to 41 s (bands at 72 k-points) on 16 vCPUs (AMD EPYC), summing to 2.7 min.", "Gaussian-process model of a hybrid's correction to the bands, 3 runs: 2 s each on 4 vCPUs (AMD EPYC), summing to 6 s.", "HSE06+SOC single point with band energies, 3 runs (16 atoms, 3×3×3 k-mesh, light settings): from 3.1 min to 6.0 min (both of those: bands at 9 k-points) on 16 vCPUs (AMD EPYC), summing to 14 min.", "BoltzTraP2, band interpolation and Boltzmann transport (16 atoms, 22 bands, 139 irreducible k-points): 10 s on 4 vCPUs (AMD EPYC).", "BoltzTraP2, band interpolation and search for valleys (16 atoms, 22 bands, 139 irreducible k-points): 7 s on 4 vCPUs (AMD EPYC).", "Together these used 4.4 vCPU-hours."]}}